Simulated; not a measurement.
{"formula": "La2CoAgGa", "space_group": "P4/mmm", "property": "magnetic ground state among collinear orders", "method": {"name": "r²SCAN", "program": "dft", "known_error": "On metals of V to Ni other than oxides and halides in our tests, it told rightly whether a magnet has a net moment or is an antiferromagnet in 82 of 96, made strong magnets' net moments 14% too large on average, and gave moments to 13 of 22 that have no magnetic order. Its competing phases and elements may have used any of our builds. Put on one zero, their energies agreed within 0.13 meV per atom in nine of ten, but about one magnetic run in fifty ended in another state."}, "notes": ["r²SCAN puts the magnetic metals Cr, Fe and Co too low in energy beside many of their compounds, so one that has been made can seem unstable, most of all where that element is among its competing phases."], "values": {"magnetic_order": "none", "kind_of_order_is_decided_in_this_method": true, "net_moment_μB_per_formula_unit": 0.0}, "structure": {"cell": {"a": 5.27, "c": 4.559}, "sites": [["La", "2e", 0, 0.5, 0.5], ["Co", "1b", 0, 0, 0.5], ["Ag", "1c", 0.5, 0.5, 0], ["Ga", "1a", 0, 0, 0]], "relaxed_in": "r²SCAN", "starting_structure": "a calculated one from the Alexandria database"}, "ground_state": {"method": "r²SCAN", "program": "dft", "energy_above_hull_meV_per_atom": 125}, "notes_on_the_results": {"notes": ["No lower state came from starting with parallel or opposed spins. The first, coarse run had moments, which died in the relaxation."]}}